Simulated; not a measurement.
{"formula": "Yb2Ti2O7", "space_group": "Fd-3m", "property": "relaxed structure and ground state", "method": {"name": "RPBE", "program": "dft", "in_general": "The crystal is relaxed with density functional theory in a plane-wave PAW code, using RPBE, a GGA functional, with spin. DFT starts from a learned potential's guess (PET-MAD or PET-OMat) where that lies near the starting structure, and from the starting structure too where the guess goes far. A few collinear magnetic orders are tried wherever a moment survives, and the relaxation keeps the starting symmetry unless such an order lowers it. All this is at 0 K, for perfectly ordered crystals, without zero-point energy, spin–orbit coupling, a Hubbard U or long-range dispersion forces.", "caveats": ["The ground state's runs didn't search the filling of the open d or f shell, so a state of lower energy, perhaps with a gap, may have been missed."]}, "notes": ["Yb's 4f electrons are in the valence. Functionals often place such levels poorly, and we haven't tested RPBE on them."], "caution": "Some of these results are doubtful; see the notes after them.", "values": {"volume_Å3_per_atom": 12.11, "density_g_per_cm3": 6.9, "formation_energy_eV_per_atom": -2.834, "band_gap_eV": 0.0, "magnetic_order": "ferromagnetic", "net_spin_moment_μB_per_formula_unit": 2.0, "largest_atomic_spin_moment_μB": 0.76}, "structure": {"origin_choice": 2, "cell": {"a": 10.214}, "sites": [["Yb", "16c", 0, 0, 0], ["Ti", "16d", 0.5, 0.5, 0.5], ["O", "8a", 0.125, 0.125, 0.125], ["O", "48f", 0.421, 0.125, 0.125]], "relaxed_in": "RPBE", "starting_structure": "a measured one from the Crystallography Open Database", "before_relaxation": {"space_group": "Fd-3m", "origin_choice": 2, "cell": {"a": 10.034}, "sites": [["Yb", "16c", 0, 0, 0], ["Ti", "16d", 0.5, 0.5, 0.5], ["O", "8a", 0.125, 0.125, 0.125], ["O", "48f", 0.419, 0.125, 0.125]]}}, "measured": ["Measured at 293 K: a = 10.034 Å (Uno et al., Journal of the Ceramic Society of Japan 126, 341, 2018; COD 1549366). The relaxed volume is 5.5% larger. In the measured cell, the relaxed fractional coordinates put every atom within 0.02 Å of its measured place."], "notes_on_the_results": {"notes": ["Relaxed Yb₂Ti₂O₇: space group Fd-3m, 22 atoms in the primitive cell, 12.11 Å³ per atom, 6.90 g/cm³", "Neighbours: Yb has 8 O (2 at 2.21 and 6 at 2.51 Å, the nearest two 180° apart). Ti has 6 O at 1.98 Å [TiO₆ octahedron, angles 84 to 96°]. O1 has 4 Yb at 2.21 Å. O2 has 2 Ti at 1.98 Å (132° apart) and 2 Yb at 2.51 Å. The shortest Yb–Yb distance is 3.61 Å, Yb–Ti 3.61 Å and Ti–Ti 3.61 Å.", "Formation energy: −2.834 eV per atom, from fcc Yb (space group Fm-3m), hcp Ti (space group P6_3/mmc) and O₂ molecules.", "Magnetism: undecided, since the lowest states are too close to rank with confidence. One has opposed spins and no net moment, and the results here are for another, which is ferromagnetic, with a net moment of 2.00 μB per formula unit (μ₀M = 0.175 T). The moments within atomic spheres, whose radii are about 0.4 of each atom's shortest bond and so grow with it, are Yb 0.76, O1 0.11, O2 0.06 μB.", "This is the lowest state found from 14 collinear starts. On the structure relaxed from parallel spins, rougher runs with fewer k-points give the states these energies in meV per Yb, by the share of Yb–Yb pairs that are opposed: parallel, 0; 1/3 at 3.61 Å and 2/3 at 6.25 Å, +3.9; 2/3 at 3.61 Å and 1/3 at 6.25 Å, +4.7; 2/3 at 3.61 Å and 2/3 at 6.25 Å, +5.1. With the full k-points, and relaxed only where that promised a gain, the best other state lies 3.9 meV per Yb higher. The list leaves out the state without moments, which lies at +160.", "Band gap (RPBE): none, so it is a metal. The density of states at the Fermi level, averaged over about 0.1 eV, is 0.75 per eV per atom. Its spin polarisation is 100%, in favour of the minority spin. It is a half-metal: the majority spin has a gap of 2.75 eV, with the Fermi level 0.22 eV above the gap's lower edge."]}, "run_times": {"this_calculation": ["RPBE single point, 16 runs: from 4 s (22 atoms, 4×4×4 k-mesh, light settings) to 1.8 min (44 atoms, 32 k-points, spin-polarised, light settings) on 4 vCPUs (AMD EPYC), summing to 14 min.", "RPBE single point, 2 runs (spin-polarised): 30 s (22 atoms, 432 k-points) and 7.6 min (44 atoms, 216 k-points) on 16 vCPUs (Intel Xeon).", "RPBE relaxation (22 atoms, 6×6×6 k-mesh, spin-polarised, 4 steps): 31 s on 16 vCPUs (AMD EPYC).", "RPBE single point with band energies, 2 runs (22 atoms, 432 k-points, spin-polarised): 18 s (bands at 12 k-points) and 60 s (bands at 47 k-points) on 16 vCPUs.", "Together these used 3.6 vCPU-hours."]}}